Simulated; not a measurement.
{"formula": "K2LiTiBr6", "space_group": "P2_1/c", "property": "magnetic ordering temperature, exchange couplings and magnons", "method": {"name": "r²SCAN+U+rVV10 (U = 1.4 eV on Ti) fit to collinear orders' energies, with a classical Monte Carlo", "program": "The DFT code and UppASD 6.0.2", "known_error": "On oxides and fluorides with a U it was mostly too low, and came within a quarter of the measured ordering temperature for 7 of 9 in our first test but only 1 of 11 in a second, where it gave 0.1 to 2 times the measured one, and it was far too high for a ferromagnetic iodide."}, "notes": ["These values belong to the calculated collinear order, which may well not be the real one, and another order would have others.", "The couplings are from the energies of collinear orders, with the relaxed crystal held. 13 runs were made, in cells of up to 40 atoms. The k-meshes have 12 to 24 points.", "The Curie–Weiss temperature is much rougher than an ordering temperature, and can have the wrong sign where couplings compete.", "A coupling's neighbours are the number of such pairs that an atom of its first site has, on average.", "With the same couplings, quantum spins S would have mean-field and Curie–Weiss temperatures (S + 1)/S times as large as these classical ones.", "With a U the couplings and magnons may still be too strong. Classical spins order too low, which can hide that in the temperature.", "The remaining notes are on the crystal's structure and ground state.", "In our tests on five chlorides and bromides, the gap in r²SCAN with a U was up to 1.5 eV too narrow.", "r²SCAN+U+rVV10 can choose the wrong magnetic order, or give one to a crystal that really has none.", "A U can give moments to a compound with one d electron that really has none, as it does the metal SrVO₃, and VO₂, whose ions really pair."], "caution": "The crystal's structure or ground state is in some doubt; see the notes after the results.", "values": {"curie_temperature_K": 2.4, "mean_field_temperature_K": 3.1, "curie_weiss_temperature_K": 3.1, "model_keeps_the_order": true, "magnon_bandwidth_meV": 2.6, "spin_wave_stiffness_meV_Å2": 14, "exchange_stiffness_pJ_per_m": 0.02, "mean_spins_with_what_they_induce_μB": {"Ti": 1.0}, "chief_couplings": [{"pair": "Ti–Ti", "distance_Å": 7.21, "neighbours": 2, "J_meV": 0.03}, {"pair": "Ti–Ti", "distance_Å": 7.35, "neighbours": 4, "J_meV": 0.11}, {"pair": "Ti–Ti", "distance_Å": 7.35, "neighbours": 4, "J_meV": 0.05}, {"pair": "Ti–Ti", "distance_Å": 7.49, "neighbours": 2, "J_meV": 0.04}]}, "structure": {"cell": {"a": 7.21, "b": 7.491, "c": 12.652, "beta": 124.82}, "sites": [["K", "4e", 0.2277, 0.069, 0.7517], ["Li", "2a", 0, 0, 0], ["Ti", "2d", 0.5, 0, 0.5], ["Br", "4e", 0.1681, 0.1938, 0.4623], ["Br", "4e", 0.2697, 0.7077, 0.4645], ["Br", "4e", 0.3337, 0.0042, 0.2572]], "relaxed_in": "r²SCAN+U+rVV10 (U = 1.4 eV on Ti)", "starting_structure": "a calculated one from the Alexandria database"}, "ground_state": {"method": "r²SCAN+U+rVV10", "program": "dft", "energy_above_hull_meV_per_atom": 0, "magnetic_order": "ferromagnetic", "kind_of_order_is_decided_in_this_method": false}, "notes_on_the_results": {"notes": ["They are fitted to E = −Σ J e·e over pairs of unit vectors, so a positive J favours parallel spins. There are 4 couplings, out to 7.5 Å, which take in those of longer bonds. The fit misses the energies by 0.00 meV per spin, where those energies span 0.66 meV per spin.", "All of one atom's couplings add up to: Ti +0.80 meV.", "In the model this order is stable against every small turn, so no spiral, canting or other order lies lower.", "The magnons are from linear spin-wave theory without anisotropy. Their stiffness is the geometric mean of three principal values that run from 9.1 to 20 meV Å².", "The remaining notes are on the crystal's structure and ground state.", "The magnetic order is undecided, since the lowest states are too close to rank with confidence. The spins lie 7.2 Å or more apart and hardly couple, so they would be paramagnetic at all but the lowest temperatures.", "The gap depends on the order: in r²SCAN+U+rVV10 and on the same k-points, another state, with opposed spins and no net moment, has a gap that is 0.07 eV wider."]}, "run_times": {"this_property": ["r²SCAN+U+rVV10 single point, 13 runs (spin-polarised): from 16 s (20 atoms, 24 k-points) to 69 s (40 atoms, 12 k-points) on 16 vCPUs, summing to 8.9 min.", "UppASD, classical Heisenberg Monte Carlo temperature scan with the model's ground state and spin waves (2 spins and 12 couplings per cell, supercells of some thousands of spins): 22 s on 16 vCPUs (AMD EPYC).", "Together these used 2.5 vCPU-hours."]}}